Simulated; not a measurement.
{"formula": "TiTaNb4", "space_group": "C2/m", "property": "orbital make-up of the electronic states", "method": {"name": "r²SCAN, with Löwdin's projections of the states", "program": "our DFT code", "known_error": "In our tests on 61 crystals, our DFT code and VASP agreed within 0.05 eV on a centre and 1 point on a share nine times in ten, but another choice of orbitals often changes a share by 10 to 60% of itself, and typically moves a centre by 0.1 eV, or by 0.3 for an early metal's d and 0.7 for a metal's p."}, "notes": ["Our DFT code projects the states on free atoms' orbitals, made orthogonal by Löwdin's method, and our own script averages over energy, so counts and shares are approximate.", "A shell's centre is the mean energy of the middle 80% of its filled states, over all its element's atoms, and its marks are the means around their 10% and 90% points. Its count includes its share of the bonds, so a formally empty shell has one too.", "Energies are from the Fermi level, and states are counted down to −17 eV. A shell may have gaps between its marks, so its centre is a mean and needn't be a level. Weight in a distant band can pull a mark far out, and the centre too.", "Densities of states are of both spins, and are converged to about 5%, except beside narrow peaks and in dips. Those at the Fermi level are averaged over about 0.1 eV, so beside a steep edge they take in its tail.", "The rest of the states lies in shells that aren't named, such as most elements' outer s, or in no orbital, as between the atoms. Most metals' empty p shells aren't projected on, so their neighbours' counts and shares take in part of that weight.", "These states are calculated without spin–orbit coupling, which would split Ta 5d."], "structure": {"cell": {"a": 10.337, "b": 3.299, "c": 6.597, "beta": 107.86}, "sites": [["Ti", "2a", 0, 0, 0], ["Ta", "2c", 0, 0, 0.5], ["Nb", "4i", 0.3294, 0, 0.166], ["Nb", "4i", 0.3311, 0, 0.6655]], "relaxed_in": "r²SCAN", "starting_structure": "a calculated one from the Alexandria database"}, "values": {"filled_shells": {"Ti 3d": {"electrons_per_atom": 2.8, "centre_eV": -1.18, "lower_mark_eV": -2.9, "upper_mark_eV": -0.2}, "Ta 5d": {"electrons_per_atom": 3.9, "centre_eV": -1.69, "lower_mark_eV": -3.3, "upper_mark_eV": -0.3}, "Nb 4d": {"electrons_per_atom": 4.3, "centre_eV": -1.65, "lower_mark_eV": -3.3, "upper_mark_eV": -0.3}}, "states_at_the_fermi_level_per_eV_per_atom": 1.57, "mean_states_per_eV_per_atom_in_ranges_from_the_fermi_level": {"−1.5 to 0 eV": 1.53, "−0.3 to 0 eV": 1.72, "0 to 0.3 eV": 1.36, "0 to 1.5 eV": 0.74}, "shares_at_the_fermi_level_percent": {"Nb 4d": 54, "Ti 3d": 19, "Ta 5d": 12, "the rest": 15}, "states_at_the_fermi_level_per_eV_per_atom_of_its_element": {"Ti 3d": 1.82, "Ta 5d": 1.13, "Nb 4d": 1.27}}, "ground_state": {"method": "r²SCAN", "program": "our DFT code", "energy_above_hull_meV_per_atom": 30, "magnetic_order": "none"}, "notes_on_the_results": {"notes": ["Within 1.5 eV of the Fermi level the density of states, per eV and atom and averaged over about 0.1 eV, is highest (1.75) at −0.20 eV. It stays above half of that from −1.68 to +0.53 eV, which reaches beyond those 1.5 eV. Within 1.5 eV of the Fermi level it is lowest (0.35) at +1.05 eV.", "The remaining notes are on the crystal's structure and ground state.", "The crystal's relaxation began in space group P-1 with 6 atoms in the primitive cell, and ended within 0.03 Å of the higher symmetry of space group C2/m."]}, "run_times": {"this_property": ["Our DFT code, r²SCAN single point with density of states (6 atoms, 462 k-points, 3,234-point k-mesh for the density of states): 44 s on 16 vCPUs (AMD EPYC)."]}}